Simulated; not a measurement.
{"formula": "K6ZnO4", "space_group": "P6_3mc", "property": "effective masses", "method": {"name": "r²SCAN without spin–orbit coupling or phonons, as the bare bands' conductivity masses, averaged over each edge's carriers at 300 K", "program": "The DFT code and BoltzTraP2 26.3.1", "known_error": "We have no test on bands as narrow as its holes', whose masses depend strongly on the functional, and whose real carriers often hop as small polarons, while in our tests the electrons' masses of 12 semiconductors were 8% off HSE06's."}, "notes": ["A carrier's mass is the harmonic mean over directions.", "The distance to the next band is the least at one k-point, among the states within 0.1 eV of the edge.", "A density-of-states mass gives the effective density of states at 300 K, and can lie under the conductivity mass where a band isn't parabolic.", "Values are capped at 50 mₑ. A heavier mass is only rough, and the interpolation's noise can make it far too light.", "Coordinates of k are in the reciprocal axes of the conventional cell.", "The remaining notes are on the crystal's structure and ground state.", "The gap of an oxide of Zn, Cd, In or tetravalent Sn in r²SCAN is often half the real one."], "caution": "Some of these results are doubtful; see the notes after them.", "structure": {"cell": {"a": 8.417, "c": 6.551}, "sites": [["K", "6c", 0.1456, 0.8544, 0], ["K", "6c", 0.465, 0.535, 0.3274], ["Zn", "2b", "1/3", "2/3", 0.7172], ["O", "2b", "1/3", "2/3", 0.0247], ["O", "6c", 0.2002, 0.7998, 0.6174]], "relaxed_in": "r²SCAN", "starting_structure": "a calculated one from the Alexandria database"}, "values": {"electron_mass_mₑ": 0.51, "electron_masses_by_direction_mₑ": {"in the ab plane": 0.49, "along c": 0.54}, "electron_density_of_states_mass_mₑ": 0.49, "effective_density_of_conduction_states_at_300_K_per_cm3": 8.6e+18, "conduction_bottom_at": "Γ", "distance_to_the_next_conduction_band_eV": 1.67, "hole_mass_mₑ": 34, "hole_masses_by_direction_mₑ": {"in the ab plane": "over 50", "along c": 17}, "hole_density_of_states_mass_mₑ": 26, "effective_density_of_valence_states_at_300_K_per_cm3": 3.3e+21, "valence_top_at": "near k = (0.2, 0.07, 0)", "distance_to_the_next_valence_band_eV": 0.0}, "ground_state": {"method": "r²SCAN", "program": "dft", "energy_above_hull_meV_per_atom": 0, "magnetic_order": "none"}, "notes_on_the_results": {"notes": ["Holes, whose edge lies at a point near k = (0.2, 0.07, 0): 68 mₑ in the ab plane and 16.9 along c, with a harmonic mean of 33.9. Their density-of-states mass, with all bands and valleys, is 25.8 mₑ. At the edge's own wavevector, the next band lies 0.07 eV lower. Among the states within 0.1 eV of the edge, that vertical distance falls to zero.", "A check of the slopes at some points suggests that the interpolation makes the holes about 12% too heavy."]}, "run_times": {"this_property": ["r²SCAN single point with band energies, 2 runs (22 atoms, 36 k-points): 15 s (bands at 1 k-point) and 30 s (bands at 20 k-points) on 4 vCPUs (Intel Xeon).", "r²SCAN single point with band energies, 4 runs (22 atoms, 36 k-points): from 6 s (bands at 23 k-points) to 79 s (bands at 320 k-points) on 16 vCPUs, summing to 2.6 min.", "BoltzTraP2, band interpolation and Boltzmann transport (22 atoms, 13 bands, 74 irreducible k-points): 5 s on 4 vCPUs (AMD EPYC).", "Together these used 46 vCPU-minutes."]}}